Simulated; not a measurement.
{"formula": "Rb4CdV5O15Cl", "space_group": "P4", "property": "band gap under pressure", "method": {"name": "r²SCAN, from cells of slightly less and more volume with the shape and atoms relaxed, at 0 K", "program": "dft", "known_error": "In our tests of r²SCAN on nine mostly stiff crystals without moments, the gap's dE/d ln V was on average 1.0 eV from the measured one and its dE/dP 7 meV per GPa, though a soft crystal's error per GPa can be many times that."}, "notes": ["The remaining notes are on the crystal's structure and ground state.", "In our tests on thirteen oxides of pentavalent V, the gap in r²SCAN was from 13% narrower than the measured one to 30% wider, and more often wider."], "caution": "Some of these results are doubtful; see the notes after them.", "structure": {"cell": {"a": 9.14, "c": 5.579}, "sites": [["Rb", "4d", 0.164, 0.325, 0], ["Cd", "1a", 0, 0, 0.5659], ["V", "1b", 0.5, 0.5, 0.5464], ["V", "4d", 0.1426, 0.6175, 0.5212], ["O", "1b", 0.5, 0.5, 0.2626], ["O", "2c", 0, 0.5, 0.6338], ["O", "4d", 0.1135, 0.7865, 0.624], ["O", "4d", 0.1415, 0.6155, 0.2285], ["O", "4d", 0.3097, 0.5529, 0.6354], ["Cl", "1a", 0, 0, 0.1016]], "relaxed_in": "r²SCAN", "starting_structure": "a measured one from the Crystallography Open Database"}, "values": {"gap_slope_with_pressure_meV_per_GPa": 9.3, "gap_slope_with_log_volume_eV": -0.27, "least_direct_gap_slope_with_log_volume_eV": 0.01, "hydrostatic_bulk_modulus_GPa": 29.2}, "ground_state": {"method": "r²SCAN", "program": "dft", "energy_above_hull_meV_per_atom": 0, "band_gap_eV": 2.41, "magnetic_order": "none"}, "notes_on_the_results": {"notes": ["With 2% less and more volume (steps of 0.02 in ln V), and the shape and atoms relaxed, the pressure changes by +0.62 and −0.55 GPa, which is a bulk modulus of 29.2 GPa. Each 1% of volume changes a by 0.04% and c by 0.92%.", "The r²SCAN gap changes by +6 meV when squeezed and by −4 meV when stretched, so dE/d ln V is −0.27 eV and dE/dP is 9.3 meV per GPa.", "The least direct gap changes by +1 meV when squeezed and by +2 meV when stretched, so its dE/d ln V is 0.01 eV and its dE/dP is −0.4 meV per GPa. The two sides differ, so that slope is rough.", "A slope of under 1 eV in the volume is within the method's error, so even its sign is unsure."]}, "run_times": {"this_property": ["r²SCAN relaxation in a fixed cell, 5 runs (26 atoms, 80 k-points): from 22 s (3 steps) to 40 s (6 steps) on 16 vCPUs (AMD EPYC), summing to 2.6 min.", "r²SCAN single point with band energies, 3 runs (26 atoms, 24 k-points, bands at 35 k-points): 14 to 15 s each on 16 vCPUs (AMD EPYC), summing to 44 s.", "Together these used 53 vCPU-minutes."]}}